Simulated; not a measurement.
{"formula": "Cu2SnTe3", "space_group": "Imm2", "property": "plasma frequency and Fermi velocity", "method": {"name": "r²SCAN+rVV10", "program": "The DFT code and BoltzTraP2 26.3.1", "known_error": "In our tests on 28 metals, its plasma frequencies missed the measured ones by 13% in the median and were mostly too high, most of all in the magnets Fe and FeSn, at 1.7 and 2.6 times the measured."}, "notes": ["BoltzTraP2 interpolated the bands from 484 irreducible k-points. The sums over the Fermi surface are at 300 K, without spin–orbit coupling. The plasma frequency is Drude's, unscreened. All electrons are taken to have one mean free path λ, which isn't calculated. Correlations that make electrons heavier are left out.", "The remaining notes are on the crystal's structure and ground state.", "r²SCAN+rVV10 puts Cu's and Ag's filled d levels too high, so such a compound's gap is typically 0.6 to 1.1 eV too narrow, and can close."], "caution": "Some of these results are doubtful; see the notes after them.", "structure": {"cell": {"a": 4.337, "b": 12.916, "c": 6.045}, "sites": [["Cu", "4d", 0, 0.3297, 0], ["Sn", "2a", 0, 0, 0.0269], ["Te", "2b", 0, 0.5, 0.2202], ["Te", "4d", 0, 0.1801, 0.2776]], "relaxed_in": "r²SCAN+rVV10", "starting_structure": "a calculated one from the Materials Project"}, "values": {"plasma_frequency_eV": 0.88, "rms_fermi_velocity_1e5_m_per_s": 3.56, "resistivity_times_mean_free_path_1e-16_ohm_m2": 243, "lowest_plasma_frequency_eV": 0.72, "highest_plasma_frequency_eV": 1.07, "resistivity_times_mean_free_path_along_best_axis_1e-16_ohm_m2": 171, "resistivity_times_mean_free_path_along_worst_axis_1e-16_ohm_m2": 392}, "ground_state": {"method": "r²SCAN+rVV10", "program": "dft", "energy_above_hull_meV_per_atom": 18, "magnetic_order": "none"}, "notes_on_the_results": {"notes": ["The plasma frequency is 1.07 eV along a, 0.83 along c and 0.72 along b, with a root mean square of 0.88.", "The resistivity times λ is 171 × 10⁻¹⁶ Ω m² along a, 253 along c and 392 along b, with a harmonic mean of 243.", "In this method it has few carriers, whose number rests on a slight overlap of the bands, so these figures are only rough."]}, "run_times": {"this_property": ["r²SCAN+rVV10 single point with band energies (6 atoms, 243 k-points, bands at 93 k-points): 35 s on 4 vCPUs (AMD EPYC).", "r²SCAN+rVV10 single point with band energies, 4 runs (6 atoms, 243 k-points): from 15 s (bands at 192 k-points) to 41 s (bands at 484 k-points) on 16 vCPUs, summing to 90 s.", "BoltzTraP2, band interpolation and Boltzmann transport, 3 runs (6 atoms, 4 bands): from 2 s (93 irreducible k-points) to 4 s (484 irreducible k-points) on 4 vCPUs (AMD EPYC), summing to 9 s.", "Together these used 27 vCPU-minutes."]}}